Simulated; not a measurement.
{"formula": "C14H22I2N2O4PtS2", "space_group": "P-1", "property": "electric field gradients and quadrupole couplings", "method": {"name": "r²SCAN+rVV10", "program": "dft", "known_error": "In our tests on 74 crystals, 83 quadrupole couplings of various elements lay typically 10% from the measured ones, and within 25% four times in five, though small ones can be far off."}, "notes": ["The gradients are for atoms at rest. Vzz is the tensor's principal value of largest size. A coupling is the size of eQVzz/h, for the isotope's tabulated quadrupole moment Q (Stone, IAEA, INDC(NDS)-0833, 2021). A site's number counts its element's sites in the structure's order.", "Spin–orbit coupling is left out, which can move the gradients at and beside Pt and I. In our tests it moved some heavy elements' by next to nothing, and Bi's in Bi₂Se₃ by over half.", "Our tests had no ²H, and no ¹⁴N in a molecule. Where water or a CH₃, NH₃ or NH₄ group turns, a measured coupling is an average, and can be far smaller.", "The remaining notes are on the crystal's structure and ground state.", "In a crystal of molecules, the gap in r²SCAN+rVV10 was typically 35 to 45% narrower than by G₀W₀ in our tests.", "With spin–orbit coupling a gap in r²SCAN+rVV10 is usually too narrow, so it needn't be nearer the real one than the gap without."], "structure": {"cell": {"a": 5.989, "b": 7.677, "c": 11.885, "alpha": 78.34, "beta": 83.44, "gamma": 83.32}, "sites": [["N", "2i", 0.1929, 0.7956, 0.0872], ["H", "2i", 0.0713, 0.2611, 0.787], ["H", "2i", 0.1058, 0.7924, 0.4226], ["H", "2i", 0.1703, 0.7016, 0.5664], ["H", "2i", 0.2076, 0.933, 0.506], ["H", "2i", 0.2202, 0.3854, 0.3972], ["H", "2i", 0.2905, 0.422, 0.9249], ["H", "2i", 0.2896, 0.0841, 0.7114], ["H", "2i", 0.432, 0.9018, 0.2523], ["H", "2i", 0.4725, 0.8304, 0.9677], ["H", "2i", 0.4515, 0.5982, 0.7394], ["H", "2i", 0.4753, 0.0419, 0.3504], ["Pt", "1a", 0, 0, 0], ["C", "2i", 0.1034, 0.702, 0.1862], ["C", "2i", 0.2154, 0.7981, 0.4888], ["C", "2i", 0.2258, 0.5608, 0.253], ["C", "2i", 0.408, 0.7523, 0.0486], ["C", "2i", 0.449, 0.5136, 0.2129], ["C", "2i", 0.4619, 0.3886, 0.8902], ["C", "2i", 0.4678, 0.0821, 0.6801], ["O", "2i", 0.1187, 0.4813, 0.3511], ["O", "2i", 0.3567, 0.2288, 0.4719], ["S", "2i", 0.5006, 0.7351, 0.4384], ["I", "2i", 0.0242, 0.1912, 0.157]], "relaxed_in": "r²SCAN+rVV10", "starting_structure": "a measured one from the Crystallography Open Database"}, "values": {"sites": {"N": {"Vzz_1e21_V_per_m2": -3.66, "asymmetry": 0.12, "isotope": "14N", "quadrupole_coupling_size_MHz": 1.81, "highest_NQR_line_MHz": 1.41}, "H1": {"Vzz_1e21_V_per_m2": 2.91, "asymmetry": 0.09, "isotope": "2H", "quadrupole_coupling_size_MHz": 0.201, "highest_NQR_line_MHz": 0.155}, "H2": {"Vzz_1e21_V_per_m2": 2.81, "asymmetry": 0.04, "isotope": "2H", "quadrupole_coupling_size_MHz": 0.194, "highest_NQR_line_MHz": 0.148}, "H3": {"Vzz_1e21_V_per_m2": 2.74, "asymmetry": 0.04, "isotope": "2H", "quadrupole_coupling_size_MHz": 0.189, "highest_NQR_line_MHz": 0.144}, "H4": {"Vzz_1e21_V_per_m2": 2.7, "asymmetry": 0.03, "isotope": "2H", "quadrupole_coupling_size_MHz": 0.187, "highest_NQR_line_MHz": 0.142}, "H5": {"Vzz_1e21_V_per_m2": 2.35, "asymmetry": 0.16, "isotope": "2H", "quadrupole_coupling_size_MHz": 0.162, "highest_NQR_line_MHz": 0.128}, "H6": {"Vzz_1e21_V_per_m2": 2.81, "asymmetry": 0.04, "isotope": "2H", "quadrupole_coupling_size_MHz": 0.194, "highest_NQR_line_MHz": 0.148}, "H7": {"Vzz_1e21_V_per_m2": 2.8, "asymmetry": 0.03, "isotope": "2H", "quadrupole_coupling_size_MHz": 0.194, "highest_NQR_line_MHz": 0.147}, "H8": {"Vzz_1e21_V_per_m2": 2.79, "asymmetry": 0.04, "isotope": "2H", "quadrupole_coupling_size_MHz": 0.193, "highest_NQR_line_MHz": 0.147}, "H9": {"Vzz_1e21_V_per_m2": 2.84, "asymmetry": 0.09, "isotope": "2H", "quadrupole_coupling_size_MHz": 0.197, "highest_NQR_line_MHz": 0.152}, "H10": {"Vzz_1e21_V_per_m2": 2.84, "asymmetry": 0.05, "isotope": "2H", "quadrupole_coupling_size_MHz": 0.196, "highest_NQR_line_MHz": 0.15}, "H11": {"Vzz_1e21_V_per_m2": 2.64, "asymmetry": 0.03, "isotope": "2H", "quadrupole_coupling_size_MHz": 0.183, "highest_NQR_line_MHz": 0.138}, "Pt": {"Vzz_1e21_V_per_m2": null}, "C1": {"Vzz_1e21_V_per_m2": -1.9, "asymmetry": 0.51}, "C2": {"Vzz_1e21_V_per_m2": 2.36, "asymmetry": 0.18}, "C3": {"Vzz_1e21_V_per_m2": -3.24, "asymmetry": 0.32}, "C4": {"Vzz_1e21_V_per_m2": -2.56, "asymmetry": 0.51}, "C5": {"Vzz_1e21_V_per_m2": 2.76, "asymmetry": 0.19}, "C6": {"Vzz_1e21_V_per_m2": 3.27, "asymmetry": 0.09}, "C7": {"Vzz_1e21_V_per_m2": 2.33, "asymmetry": 0.22}, "O1": {"Vzz_1e21_V_per_m2": 14.6, "asymmetry": 0.47, "isotope": "17O", "quadrupole_coupling_size_MHz": 9.06, "highest_NQR_line_MHz": 2.61}, "O2": {"Vzz_1e21_V_per_m2": 16.8, "asymmetry": 0.13, "isotope": "17O", "quadrupole_coupling_size_MHz": 10.4, "highest_NQR_line_MHz": 3.11}, "S": {"Vzz_1e21_V_per_m2": -20.0, "asymmetry": 0.41, "isotope": "33S", "quadrupole_coupling_size_MHz": 33.5, "highest_NQR_line_MHz": 17.2}, "I": {"Vzz_1e21_V_per_m2": 61.8, "asymmetry": 0.11, "Vzz_axis": "towards a neighbouring Pt", "isotope": "127I", "quadrupole_coupling_size_MHz": 1029, "highest_NQR_line_MHz": 308}}}, "ground_state": {"method": "r²SCAN+rVV10", "program": "dft", "energy_above_hull_meV_per_atom": 223, "magnetic_order": "none"}, "notes_on_the_results": {"notes": ["In 10²¹ V/m², Vzz comes out as −10.6 (asymmetry 0.47) at Pt. That isn't given as a value, since it's what is left of large parts that cancel, on which our codes have disagreed.", "By Löwdin's projections, I's p orbital along the axis of Vzz holds 1.52 electrons, and the two across it 1.95 each on average. These counts move charge from anions to cations, so they compare only between sites with like neighbours, and to about 0.03 electron. In our tests such counts followed large changes of a gradient, but not always those of about 10%.", "The remaining notes are on the crystal's structure and ground state.", "Its volume ends 6% smaller than in the measured structure from which it began. The calculation leaves out thermal and zero-point expansion."]}, "run_times": {"this_property": ["r²SCAN+rVV10 single point with electric field gradients (47 atoms, 84 k-points): 14 s on 16 vCPUs (AMD EPYC).", "r²SCAN+rVV10 single point (47 atoms, 84 k-points): 22 s on 16 vCPUs (AMD EPYC).", "Together these used 9.6 vCPU-minutes."]}}